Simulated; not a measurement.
{"formula": "Cs4RbK3Br8", "space_group": "R-3m", "property": "relaxed structure and formation energy", "method": {"name": "r²SCAN+rVV10", "program": "dft"}, "notes": ["A learned potential took the relaxation's first steps, and DFT finished it. No distortion of lower symmetry was looked for, except any that an order of spins or orbitals brings, so the crystal may be unstable against one.", "The hull is built from a list of measured and predicted phases of these elements, in the same method. Most of those were relaxed by a learned potential and then loosely by DFT, which in a few left the potential's cell as it was.", "A label such as Cs1 counts that element's sites, in the structure's order.", "The formation energy is relative to bcc Cs, bcc Rb, bcc K and solid Br₂.", "Our list of phases has no other structure of this formula, so none was compared.", "The gap of a halide in r²SCAN+rVV10 is typically 25 to 35% too narrow, by our tests."], "caution": "Some of these results are doubtful; see the notes after them.", "structure": {"cell": {"a": 9.718, "c": 24.268}, "sites": [["Cs", "3a", 0, 0, 0], ["Cs", "9e", 0.5, 0, 0], ["Rb", "3b", 0, 0, 0.5], ["K", "9d", 0.5, 0, 0.5], ["Br", "6c", 0, 0, 0.2408], ["Br", "18h", 0.1637, 0.8363, 0.0915]], "relaxed_in": "r²SCAN+rVV10", "before_relaxation": {"source": "a calculated one from the Alexandria database", "space_group": "R-3m", "cell": {"a": 9.999, "c": 24.549}, "sites": [["Cs", "3a", 0, 0, 0], ["Cs", "9e", 0.5, 0, 0], ["Rb", "3b", 0, 0, 0.5], ["K", "9d", 0.5, 0, 0.5], ["Br", "6c", 0, 0, 0.242], ["Br", "18h", 0.164, 0.836, 0.0907]]}}, "values": {"formation_energy_eV_per_atom": -1.989, "energy_above_hull_meV_per_atom": 31, "cohesive_energy_eV_per_atom": 3.15, "band_gap_eV": 4.85, "density_g_per_cm3": 3.45, "volume_Å3_per_atom": 41.35, "magnetic_order": "none", "dimensions_of_bonding": 3, "is_polar": false, "nearest_neighbours_Å": {"K–Br": 3.33, "Rb–Br": 3.39, "Cs–Br": 3.54}, "neighbours": {"Cs1": "6 Br at 3.54 Å [CsBr₆ octahedron, angles 85 to 95°]", "Cs2": "6 Br (2 at 3.59 and 4 at 3.60 Å) [CsBr₆ octahedron, angles 85 to 95°]", "Rb": "6 Br at 3.39 Å [RbBr₆ octahedron, angles 86 to 94°]", "K": "6 Br at 3.33 Å [KBr₆ octahedron, angles 86 to 94°]", "Br1": "3 K at 3.33 Å and 3 Cs at 3.59 Å", "Br2": "2 K at 3.33 Å, 1 Rb at 3.39 Å and 3 Cs (1 at 3.54 and 2 at 3.60 Å)"}, "lowest_mixture_of_other_formulas": [{"formula": "CsBr", "space_group": "Pm-3m", "share_of_atoms": 0.5, "formation_energy_eV_per_atom": -2.06, "structure_is_from": "the Materials Project"}, {"formula": "KBr", "space_group": "Fm-3m", "share_of_atoms": 0.375, "formation_energy_eV_per_atom": -1.979, "structure_is_from": "the Materials Project"}, {"formula": "RbBr", "space_group": "Pm-3m", "share_of_atoms": 0.125, "formation_energy_eV_per_atom": -1.985, "structure_is_from": "the Materials Project"}], "energy_above_that_mixture_meV_per_atom": 31}, "notes_on_the_results": {"notes": ["The RbBr in the mixture lies 3 meV per atom below its usual form, which is in space group Fm-3m (COD 9009737).", "No moments survive from a start with parallel spins.", "Whether the band gap is direct is left open, since the calculated cell is nearly 4 copies of a smaller one, whose bands it folds together."], "on_the_method": {"known_error": "On compounds with a large volume per atom in our tests, it missed measured formation enthalpies by 0.06 eV per atom and volumes by 1.7% on average. Its competing phases and elements may have used any of our builds. Put on one zero, their energies agreed within 0.13 meV per atom in nine of ten, but about one magnetic run in fifty ended in another state."}}, "run_times": {"relaxation_and_ground_state": ["The learned potential PET-MAD, first guess at the structure, which DFT may not use (16 atoms): 14 s on 4 vCPUs (AMD EPYC).", "r²SCAN+rVV10 single point (16 atoms, 16 k-points, spin-polarised): 14 s on 4 vCPUs (AMD EPYC).", "r²SCAN+rVV10 relaxation, 2 runs (16 atoms): 5 s (16 k-points, 5 steps) and 8 s (4×4×4 k-mesh, 2 steps) on 16 vCPUs.", "r²SCAN+rVV10 single point with band energies (16 atoms, 16 k-points, bands at 26 k-points): 8 s on 16 vCPUs (AMD EPYC).", "r²SCAN+rVV10 single point with band energies (16 atoms, 16 k-points, bands at 4 k-points): 9 s on 4 vCPUs (AMD EPYC).", "Together these used 8.1 vCPU-minutes."]}}